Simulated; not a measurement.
{"formula": "RbMnPuSe3", "space_group": "P2_1/m", "property": "band gap", "method": {"name": "HSE06, without phonons or spin–orbit coupling", "program": "dft", "known_error": "We have no test on such magnets, and in our tests on four magnetic dioxides of actinides HSE06 missed the measured gap by 0.3 eV on average."}, "notes": ["Whether the gap is direct is judged in the zone of the magnetic cell, which is twice as large as the crystal's primitive cell and folds its bands.", "Spin–orbit coupling, which is left out, splits a partly filled f shell, and may change this gap markedly.", "The remaining notes are on the crystal's structure and ground state.", "A partly filled 5f shell has several states in r²SCAN, and a calculation can end in one that is up to 0.1 eV per atom above the lowest, with another gap and another ranking of the magnetic orders.", "r²SCAN puts the filled 5f levels of plutonium too high and the empty ones too low, so the real gap may be much wider than r²SCAN's.", "r²SCAN+rVV10 can choose the wrong magnetic order, or give one to a crystal that really has none."], "caution": "The crystal's structure or ground state is in some doubt; see the notes after the results.", "values": {"band_gap_eV": 2.1, "gap_type": "indirect", "least_direct_gap_eV": 2.33, "band_gap_with_spin_orbit_eV": null}, "structure": {"cell": {"a": 9.216, "b": 4.276, "c": 9.8, "beta": 107.14}, "sites": [["Rb", "2e", 0.2063, 0.25, 0.2365], ["Mn", "2e", 0.0808, 0.25, 0.601], ["Pu", "2e", 0.6719, 0.25, 0.1436], ["Se", "2e", 0.1123, 0.25, 0.8604], ["Se", "2e", 0.5349, 0.25, 0.839], ["Se", "2e", 0.8024, 0.25, 0.4662]], "relaxed_in": "r²SCAN+rVV10", "starting_structure": "a calculated one from the Alexandria database"}, "ground_state": {"method": "r²SCAN+rVV10", "program": "dft", "energy_above_hull_meV_per_atom": 21, "band_gap_eV": 0.65, "band_gap_with_spin_orbit_eV": 0.62, "magnetic_order": "antiferromagnetic"}, "notes_on_the_results": {"notes": ["HSE06 with spin–orbit coupling isn't set up here for magnets. The change that the coupling makes in r²SCAN+rVV10 would leave a gap of 2.07 eV, but what it does to this partly filled shell there needn't hold in HSE06.", "The remaining notes are on the crystal's structure and ground state.", "The ground state's moments on plutonium are the spins alone, without the orbital moments that spin–orbit coupling brings. The real moments on plutonium, and their order, may be quite different, or they may vanish.", "The ground state's band edges weren't searched for again with spin–orbit coupling, so its gap with that may be too wide."]}, "run_times": {"this_property": ["HSE06 single point with band energies, 2 runs (24 atoms, 15 k-points, bands at 10 k-points, spin-polarised): 32 to 52 min each on 32 vCPUs (Intel Xeon).", "PBEsol+U single point, 2 runs (24 atoms, 6 k-points, spin-polarised): 70 s to 3.0 min each on 4 vCPUs (Intel Xeon).", "PBEsol+U search for the lowest filling of the orbitals (24 atoms, 6 k-points, spin-polarised, light settings): 2.0 min on 16 vCPUs (Intel Xeon).", "Together these used 46 vCPU-hours."]}}